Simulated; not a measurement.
{"formula": "BaYAuTe2Se", "space_group": "Cmcm", "property": "dielectric response", "method": {"name": "r²SCAN perturbation theory for the field, and r²SCAN+rVV10 finite displacements for the vibrations, at 0 K", "program": "dft", "known_error": "In our tests against measurements, in r²SCAN, electronic permittivities over 5, in transition metals' compounds, were typically 16% too high (12 crystals)."}, "notes": ["In our tests on crystals that have gaps under 1.5 eV and no Pb or Bi, the electronic permittivity was up to 40% off.", "The indices and the reflectance, at normal incidence, hold well below the gap and above the vibrations, and the polarisability is by Clausius and Mossotti's relation. A single permittivity is a mean over directions, and the single index and the reflectance follow from the mean electronic permittivity. The principal indices are listed lowest first, and the birefringence is their spread.", "Tensors have x along a and y in the plane of a and b, and a Born tensor is that of the atom at its site's listed position, with a row for each direction of the field.", "The listed frequencies are harmonic, at Γ and transverse, with each degenerate set given once, and a negative one is imaginary. Stability away from Γ wasn't calculated.", "The values leave out spin–orbit coupling.", "The remaining notes are on the crystal's structure and ground state.", "Without spin–orbit coupling, a narrow gap in r²SCAN+rVV10 of a compound of Sb, Te, Hg or Tl can be too wide as well as too narrow.", "With spin–orbit coupling a gap in r²SCAN+rVV10 is usually too narrow, so it needn't be nearer the real one than the gap without."], "caution": "Some of these results are doubtful; see the notes after them.", "values": {"static_permittivity": null, "electronic_permittivity": 8.52, "ionic_permittivity": null, "refractive_index": 2.92, "principal_refractive_indices": [2.84, 2.943, 2.974], "birefringence": 0.134, "reflectance_below_the_gap": 0.24, "electronic_polarisability_Å3_per_formula_unit": 30.3, "static_permittivity_tensor": null, "electronic_permittivity_tensor": [[8.84, 0, 0], [0, 8.06, 0], [0, 0, 8.66]], "born_charges_e": [{"site": "Ba", "mean": 3.02, "tensor": [[2.55, 0, 0], [0, 3.63, 0], [0, 0, 2.87]]}, {"site": "Y", "mean": 3.79, "tensor": [[4.4, 0, 0], [0, 2.52, 0.63], [0, 0.3, 4.45]]}, {"site": "Au", "mean": 0.8, "tensor": [[1.07, 0, 0], [0, 0.73, 0], [0, 0, 0.6]]}, {"site": "Te", "mean": -2.41, "tensor": [[-2.64, 0, 0], [0, -2.28, 0.19], [0, 0.27, -2.31]]}, {"site": "Se", "mean": -2.79, "tensor": [[-2.74, 0, 0], [0, -2.32, 0], [0, 0, -3.3]]}], "infrared_active_frequencies_cm-1": [-18, 39, 53, 58, 80, 87, 90, 112, 119, 125, 141, 142, 145, 157, 164, 171], "permittivity_that_each_adds": null, "other_optical_frequencies_cm-1": [7, 40, 46, 46, 60, 67, 82, 91, 100, 107, 117, 123, 127, 135, 139, 151, 156], "highest_polar_longitudinal_frequency_cm-1": 190}, "structure": {"cell": {"a": 4.404, "b": 14.758, "c": 10.931}, "sites": [["Ba", "4c", 0, 0.2613, 0.25], ["Y", "4a", 0, 0, 0], ["Au", "4c", 0, 0.5304, 0.25], ["Te", "8f", 0, 0.3569, 0.5513], ["Se", "4c", 0, 0.9268, 0.25]], "relaxed_in": "r²SCAN+rVV10", "starting_structure": "a calculated one from the Open Quantum Materials Database"}, "ground_state": {"method": "r²SCAN+rVV10", "program": "dft", "energy_above_hull_meV_per_atom": 39, "magnetic_order": "none"}, "notes_on_the_results": {"notes": ["The least direct gap is only 1.24 eV in r²SCAN+rVV10, whose gaps are usually too narrow, so the electronic permittivity and the figures that grow with it may be too large. In our tests r²SCAN's ε∞ was 7% above measurement in GaAs, but 29% in Cu₂O, whose band edge has d states.", "The static permittivity is too unsure to count as a result. A polar vibration, at 18i cm⁻¹, is too near zero to tell whether the crystal would distort, since for such a vibration a real frequency under 20 cm⁻¹ can't be told from an imaginary one. From the electrons and the real vibrations alone, the static permittivity would be 16.6 along a, 14.9 along b and 19.0 along c, with a mean of 16.8.", "The lowest optical vibration's kinetic energy is 66% Au and 23% Te, and the highest one's 76% Y and 17% Te.", "The structure's symmetry forbids piezoelectricity."]}, "run_times": {"this_property": ["r²SCAN+rVV10 finite-difference Γ-point phonons with their ground state, 2 runs (12 atoms): 3.2 min (80 k-points) and 4.2 min (288 k-points) on 16 vCPUs.", "r²SCAN DFPT permittivity and Born charges with their ground state (12 atoms, 80 k-points, further k-points of its own for the field's response): 95 s on 16 vCPUs (AMD EPYC).", "Together these used 2.4 vCPU-hours."]}}